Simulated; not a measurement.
{"formula": "BaY2Pt9", "space_group": "R-3m", "property": "Bader charges", "method": {"name": "r²SCAN, with Bader's analysis of the density", "program": "our DFT code", "known_error": "In our tests on over 100 crystals, our DFT code's and VASP's mean charges of an element differed by 0.01 e in the median, and by about 0.3 e at most, in perchlorates, where our DFT code's match a calculation with all the electrons."}, "notes": ["Sites are numbered by element in the order of the structure's list, and are given only where an element's atoms differ by 0.05 e or more.", "A Bader charge is not an oxidation state: in a salt it's usually smaller, and in an alloy it also counts how the atoms share the space.", "Our own script averages the atoms' charges, and gives any maximum of the density on a bond between two like atoms of a non-metal or metalloid to those atoms.", "Electrons between the atoms, as in an electride, count as an atom's unless the density has a maximum there.", "The values leave out spin–orbit coupling."], "structure": {"cell": {"a": 5.475, "c": 26.256}, "sites": [["Ba", "3a", 0, 0, 0], ["Y", "6c", 0, 0, 0.1407], ["Pt", "3b", 0, 0, 0.5], ["Pt", "6c", 0, 0, 0.3321], ["Pt", "18h", 0.1641, 0.8359, 0.2469]], "relaxed_in": "r²SCAN", "starting_structure": "a calculated one from the Alexandria database"}, "values": {"mean_charges_e": {"Ba": 1.29, "Y": 1.85, "Pt": -0.55}, "charges_of_unlike_sites_e": {"Pt1": -0.64, "Pt2": -0.35, "Pt3": -0.61}, "mean_basin_volumes_Å3": {"Ba": 21.7, "Y": 14.6, "Pt": 19.6}}, "ground_state": {"method": "r²SCAN", "program": "our DFT code", "energy_above_hull_meV_per_atom": 37, "magnetic_order": "none"}, "run_times": {"this_property": ["Our DFT code, r²SCAN single point with Bader charges (12 atoms, 500 k-points): 49 s on 4 vCPUs (Intel Xeon)."]}}